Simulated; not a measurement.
{"formula": "C13H14ClN5", "space_group": "P-1", "property": "band gap under pressure", "method": {"name": "r²SCAN+rVV10, from cells of slightly less and more volume with the shape and atoms relaxed, at 0 K", "program": "dft", "known_error": "In our tests of r²SCAN on nine mostly stiff crystals without moments, the gap's dE/d ln V was on average 1.0 eV from the measured one and its dE/dP 7 meV per GPa, though a soft crystal's error per GPa can be many times that."}, "notes": ["Its molecules, chains or layers are only weakly bound to one another, so the modulus, and any slope per GPa, is rough.", "The remaining notes are on the crystal's structure and ground state.", "In a crystal of molecules, the gap in r²SCAN+rVV10 was typically 35 to 45% narrower than by G₀W₀ in our tests."], "values": {"gap_slope_with_pressure_meV_per_GPa": -135, "gap_slope_with_log_volume_eV": 1.58, "least_direct_gap_slope_with_log_volume_eV": 1.58, "hydrostatic_bulk_modulus_GPa": 11.7}, "structure": {"cell": {"a": 5.844, "b": 7.854, "c": 13.296, "alpha": 85.87, "beta": 83.64, "gamma": 76.68}, "sites": [["C", "2i", 0.0055, 0.4528, 0.3464], ["C", "2i", 0.0447, 0.0175, 0.6415], ["C", "2i", 0.0673, 0.4529, 0.7393], ["C", "2i", 0.0808, 0.091, 0.1931], ["C", "2i", 0.102, 0.9204, 0.7295], ["C", "2i", 0.1073, 0.5922, 0.188], ["C", "2i", 0.1788, 0.2214, 0.9208], ["C", "2i", 0.1894, 0.9001, 0.3702], ["C", "2i", 0.1973, 0.7228, 0.9179], ["C", "2i", 0.2239, 0.219, 0.0313], ["C", "2i", 0.2483, 0.4117, 0.3558], ["C", "2i", 0.2435, 0.7228, 0.0278], ["C", "2i", 0.3575, 0.9256, 0.2922], ["H", "2i", 0.1193, 0.5895, 0.5965], ["H", "2i", 0.183, 0.0277, 0.5814], ["H", "2i", 0.1934, 0.0873, 0.8982], ["H", "2i", 0.2138, 0.5879, 0.8964], ["H", "2i", 0.2531, 0.422, 0.7505], ["H", "2i", 0.2393, 0.8214, 0.4379], ["H", "2i", 0.2444, 0.3488, 0.0492], ["H", "2i", 0.2627, 0.8524, 0.0461], ["H", "2i", 0.2831, 0.8528, 0.7368], ["H", "2i", 0.3157, 0.2737, 0.875], ["H", "2i", 0.3346, 0.7742, 0.872], ["H", "2i", 0.3873, 0.1246, 0.0442], ["H", "2i", 0.4078, 0.6295, 0.0403], ["H", "2i", 0.456, 0.1309, 0.7015], ["N", "2i", 0.0343, 0.1703, 0.0992], ["N", "2i", 0.0551, 0.6725, 0.0959], ["N", "2i", 0.3082, 0.0187, 0.2061], ["N", "2i", 0.338, 0.5478, 0.2038], ["N", "2i", 0.4062, 0.4571, 0.2878], ["Cl", "2i", 0.3577, 0.2938, 0.4627]], "relaxed_in": "r²SCAN+rVV10", "starting_structure": "a measured one from the Crystallography Open Database"}, "ground_state": {"method": "r²SCAN+rVV10", "program": "dft", "energy_above_hull_meV_per_atom": 270, "band_gap_eV": 2.39, "magnetic_order": "none"}, "notes_on_the_results": {"notes": ["With 2% less and more volume (steps of 0.02 in ln V), and the shape and atoms relaxed, the pressure changes by +0.26 and −0.21 GPa, which is a bulk modulus of 11.7 GPa. Each 1% of volume changes a by 0.17%, b by 0.49% and c by 0.44%, and the angles too.", "The r²SCAN+rVV10 gap changes by −32 meV when squeezed and by +31 meV when stretched, so dE/d ln V is 1.58 eV and dE/dP is −134.8 meV per GPa.", "The gap stays direct, so the least direct gap has nearly the same slope.", "The remaining notes are on the crystal's structure and ground state.", "Its volume ends 6% smaller than in the measured structure from which it began. The calculation leaves out thermal and zero-point expansion."]}, "run_times": {"this_property": ["r²SCAN+rVV10 relaxation in a fixed cell, 11 runs (66 atoms, 80 k-points): from 57 s (1 step) to 4.8 min (10 steps) on 16 vCPUs (Intel Xeon), summing to 28 min.", "r²SCAN+rVV10 single point with band energies, 3 runs (66 atoms, 18 k-points, bands at 60 k-points): 25 to 28 s each on 16 vCPUs (Intel Xeon), summing to 79 s.", "Together these used 7.8 vCPU-hours."]}}